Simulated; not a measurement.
{"formula": "RbSrPuCl6", "space_group": "P-31c", "property": "magnetic ordering temperature, exchange couplings and magnons", "method": {"name": "r²SCAN+U (U = 1 eV on Pu) fit to collinear orders' energies, with a classical Monte Carlo", "program": "The DFT code and UppASD 6.0.2", "known_error": "Our tests had too few crystals with such spins to give its error."}, "notes": ["These values belong to the calculated collinear order, which may well not be the real one, and another order would have others.", "The couplings are from the energies of collinear orders, with the relaxed crystal held. 9 runs were made, in cells of up to 36 atoms. The k-meshes have 9 to 18 points. The order's distortion, which is averaged out of the structure, is left out of these runs too. It lowers the calculated order, so the model can understate that order's stability and its ordering temperature.", "The remaining notes are on the crystal's structure and ground state.", "With spin–orbit coupling a gap in r²SCAN+U is usually too narrow, so it needn't be nearer the real one than the gap without.", "r²SCAN+U can choose the wrong magnetic order, or give one to a crystal that really has none."], "caution": "Some of these results are doubtful; see the notes after them.", "structure": {"cell": {"a": 7.469, "c": 13.523}, "sites": [["Rb", "2b", 0, 0, 0], ["Sr", "2c", "1/3", "2/3", 0.25], ["Pu", "2d", "2/3", "1/3", 0.25], ["Cl", "12i", 0.0157, 0.3759, 0.6373]], "relaxed_in": "r²SCAN+U (U = 1 eV on Pu)", "starting_structure": "a calculated one from the Alexandria database"}, "values": {"curie_temperature_K": null}, "ground_state": {"method": "r²SCAN+U", "program": "dft", "energy_above_hull_meV_per_atom": 41, "magnetic_order": "ferromagnetic", "kind_of_order_is_decided_in_this_method": false}, "notes_on_the_results": {"notes": ["The fit is too poor for any of the figures below to be given as a value. Such a misfit comes from couplings of more than two spins, from orbitals that are filled differently in different orders, or from longer couplings than could be fitted.", "They are fitted to E = −Σ J e·e over pairs of unit vectors, so a positive J favours parallel spins. There are 2 couplings, out to 8.0 Å, which take in those of longer bonds. Of the couplings, 1 is too small to tell from none, and taken as none. The fit misses the energies by 0.00 meV per spin, where those energies span 0.01 meV per spin. The spins are Pu 5.0 μB, by the orders' net moments. Spin–orbit coupling is left out, and the functional describes the f moments of Pu badly, so what follows may be far from the truth.", "No coupling reaches 0.01 meV, so its spins are as good as free, and there are no values.", "The remaining notes are on the crystal's structure and ground state.", "The ground state's moments on plutonium are the spins alone, without the orbital moments that spin–orbit coupling brings. The real moments on plutonium, and their order, may be quite different, or they may vanish.", "The magnetic order is undecided, since the lowest states are too close to rank with confidence. The spins lie 7.5 Å or more apart and hardly couple, so they would be paramagnetic at all but the lowest temperatures.", "An order of the f orbitals strains the crystal by up to 0.3% and shifts atoms by up to 0.03 Å, which is averaged out in the structure that is given."]}, "run_times": {"this_property": ["r²SCAN+U single point, 2 runs (18 atoms, 18 k-points, spin-polarised): 3.6 to 5.2 min each on 4 vCPUs (Intel Xeon).", "r²SCAN+U single point, 7 runs (36 atoms, spin-polarised): from 65 s (9 k-points) to 3.7 min (12 k-points) on 16 vCPUs (Intel Xeon), summing to 13 min.", "Together these used 4.0 vCPU-hours."]}}